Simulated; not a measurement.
{"formula": "C16H17N", "space_group": "P2_1", "property": "effective masses", "method": {"name": "r²SCAN+rVV10 without spin–orbit coupling or phonons, as the bare bands' conductivity masses, averaged over each edge's carriers at 300 K", "program": "The DFT code and BoltzTraP2 26.3.1"}, "notes": ["A carrier's mass is the harmonic mean over directions.", "The distance to the next band is the least at one k-point, among the states within 0.1 eV of the edge.", "A density-of-states mass gives the effective density of states at 300 K, and can lie under the conductivity mass where a band isn't parabolic.", "Values are capped at 50 mₑ. A heavier mass is only rough, and the interpolation's noise can make it far too light.", "Coordinates of k are in the reciprocal axes of the conventional cell.", "The remaining notes are on the crystal's structure and ground state.", "In a crystal of molecules, the gap in r²SCAN+rVV10 was typically 35 to 45% narrower than by G₀W₀ in our tests."], "caution": "Some of these results are doubtful; see the notes after them.", "structure": {"cell": {"a": 7.633, "b": 8.63, "c": 9.474, "beta": 98.39}, "sites": [["C", "2a", 0.004, 0, 0.3395], ["C", "2a", 0.034, 0.8185, 0.6941], ["C", "2a", 0.1172, 0.2577, 0.3863], ["C", "2a", 0.1389, 0.0978, 0.4027], ["C", "2a", 0.1463, 0.5609, 0.7421], ["C", "2a", 0.1656, 0.7202, 0.76], ["C", "2a", 0.1899, 0.1858, 0.9157], ["C", "2a", 0.2451, 0.1041, 0.0407], ["C", "2a", 0.2832, 0.1734, 0.8003], ["C", "2a", 0.2814, 0.6374, 0.2854], ["C", "2a", 0.3065, 0.03, 0.4749], ["C", "2a", 0.3953, 0.0108, 0.0497], ["C", "2a", 0.4334, 0.0802, 0.8088], ["C", "2a", 0.4643, 0.5626, 0.3154], ["C", "2a", 0.4781, 0.0652, 0.4231], ["C", "2a", 0.489, 0.9995, 0.9351], ["H", "2a", 0.0193, 0.8756, 0.3529], ["H", "2a", 0.0495, 0.9428, 0.706], ["H", "2a", 0.0733, 0.259, 0.9079], ["H", "2a", 0.1714, 0.1127, 0.1297], ["H", "2a", 0.2207, 0.3336, 0.4371], ["H", "2a", 0.2103, 0.622, 0.3767], ["H", "2a", 0.2032, 0.5853, 0.1918], ["H", "2a", 0.2486, 0.484, 0.793], ["H", "2a", 0.2389, 0.2345, 0.7016], ["H", "2a", 0.282, 0.7675, 0.825], ["H", "2a", 0.2964, 0.9134, 0.517], ["H", "2a", 0.2942, 0.7613, 0.2661], ["H", "2a", 0.3957, 0.4244, 0.0573], ["H", "2a", 0.4386, 0.9447, 0.1459], ["H", "2a", 0.4253, 0.472, 0.5714], ["H", "2a", 0.4462, 0.4372, 0.3319], ["H", "2a", 0.4784, 0.1463, 0.3355], ["N", "2a", 0.4383, 0.1315, 0.5555]], "relaxed_in": "r²SCAN+rVV10", "starting_structure": "a measured one from the Crystallography Open Database"}, "values": {"electron_mass_mₑ": 2.8, "electron_masses_by_direction_mₑ": {"at 4° from a": 2.1, "along b": 2.4, "at 4° from the normal to the ab plane": 5.8}, "electron_density_of_states_mass_mₑ": 2.3, "effective_density_of_conduction_states_at_300_K_per_cm3": 9e+19, "conduction_bottom_at": "zone-boundary point k = (0.5, 0, 0)", "distance_to_the_next_conduction_band_eV": 0.19, "hole_mass_mₑ": 7.4, "hole_masses_by_direction_mₑ": {"along a": 3.0, "along b": 17, "normal to the ab plane": "over 50"}, "hole_density_of_states_mass_mₑ": 9.0, "effective_density_of_valence_states_at_300_K_per_cm3": 6.7e+20, "valence_top_at": "zone-boundary point k = (0.5, 0, 0)", "distance_to_the_next_valence_band_eV": 0.0}, "ground_state": {"method": "r²SCAN+rVV10", "program": "dft", "energy_above_hull_meV_per_atom": 169, "magnetic_order": "none"}, "notes_on_the_results": {"notes": ["Holes, whose edge lies at the zone-boundary point k = (0.5, 0, 0): 2.98 mₑ along a, 17.4 along b and 95 normal to the ab plane, with a harmonic mean of 7.44. Their density-of-states mass, with all bands and valleys, is 8.97 mₑ. At the edge's own wavevector, the next band lies 0.04 eV lower. Among the states within 0.1 eV of the edge, that vertical distance falls to zero.", "The remaining notes are on the crystal's structure and ground state.", "Its volume ends 6% smaller than in the measured structure from which it began. The calculation leaves out thermal and zero-point expansion."], "on_the_method": {"known_error": "We have no test on crystals of molecules or on bands as narrow as its holes', whose masses depend strongly on the functional, and whose real carriers often hop as small polarons."}}, "run_times": {"this_property": ["r²SCAN+rVV10 single point with band energies, 6 runs (68 atoms, 3×3×3 k-mesh): from 13 s (bands at 1 k-point) to 2.0 min (bands at 320 k-points) on 16 vCPUs, summing to 6.2 min.", "BoltzTraP2, band interpolation and Boltzmann transport (68 atoms, 9 bands, 372 irreducible k-points): 4 s on 4 vCPUs (Intel Xeon).", "Together these used 99 vCPU-minutes."]}}